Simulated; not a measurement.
{"formula": "Ca2MgSi2O7", "space_group": "P-42_1m", "property": "relaxed structure and ground state", "method": {"name": "r²SCAN+D3", "program": "dft", "in_general": "The crystal is relaxed with density functional theory in a plane-wave PAW code, using r²SCAN+D3, with spin. That is r²SCAN, a meta-GGA functional, with the D3(BJ) correction for dispersion forces. DFT starts from a learned potential's guess (PET-MAD or PET-OMat) where that lies near the starting structure, and from the starting structure too where the guess goes far. A few collinear magnetic orders are tried wherever a moment survives, and the relaxation keeps the starting symmetry unless such an order lowers it. All this is at 0 K, for perfectly ordered crystals, without zero-point energy, spin–orbit coupling or a Hubbard U. D3 adds an attraction between pairs of atoms, whose strength goes by their elements and their numbers of neighbours. It is used with Becke–Johnson damping and without its three-body term. D4 has one, but its pair terms differ too, since they depend on charges and have other fitted numbers. In the binding between layers, chains or molecules, that difference outweighed the triples in about half of 38 crystals that we compared. For some elements the pairs' strength can change abruptly with the number of neighbours, which put steps of up to 75 meV per atom in the energies of their measured crystals as we scaled the cells. Such steps turned up with Cr, Mn, Fe, Co, Ni, Ge, Mo, Tc, Ru, Pd, In, Sn, W, Re, Tl and Pb, though seldom with some of them."}, "values": {"volume_Å3_per_atom": 12.54, "density_g_per_cm3": 3.01, "formation_energy_eV_per_atom": -3.262, "band_gap_eV": 5.28, "least_direct_gap_eV": 5.75, "magnetic_order": "none"}, "structure": {"cell": {"a": 7.79, "c": 4.961}, "sites": [["Ca", "4e", 0.1676, 0.6676, 0.4954], ["Mg", "2a", 0, 0, 0], ["Si", "4e", 0.3588, 0.8588, 0.0691], ["O", "2c", 0, 0.5, 0.8138], ["O", "4e", 0.3582, 0.8582, 0.7467], ["O", "8f", 0.0818, 0.1842, 0.7799]], "relaxed_in": "r²SCAN+D3", "starting_structure": "a calculated one from the Materials Project", "before_relaxation": {"space_group": "P-42_1m", "cell": {"a": 7.908, "c": 5.053}, "sites": [["Ca", "4e", 0.1699, 0.6699, 0.4973], ["Mg", "2a", 0, 0, 0], ["Si", "4e", 0.3591, 0.8591, 0.0693], ["O", "2c", 0, 0.5, 0.8135], ["O", "4e", 0.3573, 0.8573, 0.7495], ["O", "8f", 0.082, 0.1848, 0.7809]]}}, "notes_on_the_results": {"notes": ["Relaxed Ca₂MgSi₂O₇: space group P-42_1m, 24 atoms in the primitive cell, 12.54 Å³ per atom, 3.01 g/cm³", "Neighbours: Ca has 8 O at 2.39 to 2.70 Å. Mg has 4 O at 1.91 Å [MgO₄ tetrahedron]. Si has 4 O (1 at 1.60, 2 at 1.62 and 1 at 1.66 Å) [SiO₄ tetrahedron, angles 102 to 117°]. O1 has 2 Si at 1.66 Å (139° apart) and 2 Ca at 2.43 Å. O2 has 1 Si at 1.60 Å and 3 Ca (1 at 2.44 and 2 at 2.70 Å). O3 has 1 Si at 1.62 Å, 1 Mg at 1.91 Å and 2 Ca at 2.39 and 2.66 Å. The shortest Ca–Si distance is 2.99 Å, Mg–Si 3.02 Å, Si–Si 3.11 Å, Ca–Ca 3.69 Å and Ca–Mg 3.80 Å.", "Formation energy: −3.262 eV per atom, from fcc Ca (space group Fm-3m), hcp Mg (space group P6_3/mmc), Si (space group Fd-3m) and O₂ molecules.", "Magnetism: no moments survive from a start with parallel spins.", "Band gap (r²SCAN+D3): 5.28 eV, indirect, from Z to Γ. The least direct gap is 5.75 eV, at Γ."]}, "run_times": {"this_calculation": ["The learned potential PET-MAD, first guess at the structure, which DFT may not use (24 atoms): 12 s on 4 vCPUs (Intel Xeon).", "r²SCAN+D3 single point, 2 runs (24 atoms): 34 s (128 k-points) and 65 s (45 k-points, spin-polarised) on 4 vCPUs (Intel Xeon).", "r²SCAN+D3 relaxation (24 atoms, 45 k-points, 7 steps): 22 s on 16 vCPUs (AMD EPYC).", "r²SCAN+D3 single point with band energies (24 atoms, 45 k-points, bands at 43 k-points): 14 s on 16 vCPUs (Intel Xeon).", "r²SCAN+D3 single point with band energies (24 atoms, 45 k-points, bands at 13 k-points): 19 s on 4 vCPUs (AMD EPYC).", "s-dftd3, D3 dispersion energies at several volumes (24 atoms): 2 s on 4 vCPUs (AMD EPYC).", "Together these used 18 vCPU-minutes."]}}